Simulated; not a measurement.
{"molecule": "Si(NMe2)(OMe)3", "what": "How (dimethylamino)trimethoxysilane ionises, takes up an electron and breaks into ions, in the gas", "formula": "C5H15NO3Si", "ligands": {"NMe2": "dimethylamido", "OMe": "methoxo"}, "about": "Each species is calculated as one molecule in vacuum, in its lowest form found. Molecules are chosen to fill series, and some have never been made.", "series": ["The ions of Si(OMe)3X, in the gas", "The ions of Si(NMe2)X3, in the gas", "The ions of Si(NMe2)₄₋ₙ(OMe)ₙ, in the gas", "The ions of Si(NMe2)(OMe)ₙ, in the gas", "Ions by the loss of X from Si(OMe)3X, in the gas", "Ions by the loss of NMe2 from Si(NMe2)X3, in the gas", "Ions by the loss of NMe2 from Si(NMe2)₄₋ₙ(OMe)ₙ, in the gas", "Ions by the loss of NMe2 from Si(NMe2)(OMe)ₙ, in the gas", "Ions by the loss of OMe from Si(OMe)3X, in the gas", "Ions by the loss of X from Si(NMe2)X3, in the gas", "Ions by the loss of OMe from Si(NMe2)₄₋ₙ(OMe)ₙ, in the gas", "Ions by the loss of OMe from Si(NMe2)(OMe)ₙ, in the gas"], "method": {"program": "PySCF 2.15.1, with density fitting. Our own code converges most of its orbitals, by direct minimisation, moves the atoms, and does some of its sums in a faster order.", "structures": "Relaxed in ωB97X-D3(BJ) and def2-TZVP (def2-SVP on C and H past 12 atoms), with core potentials beyond Kr, and with diffuse s and p functions for an anion. Differences of its forces gave the harmonic vibrations. Hirshfeld's charges and spins rest on spherical, spin-restricted Hartree–Fock atoms in their ground configurations, with fractional fillings.", "search": "A neutral's shapes, conformers and spins were searched with the learned potential OrbMol-v2, and then with DFT. Each ion was relaxed in its likely spins, first in def2-SVP, from the neutral's structure, from forms that the potential proposed and, with up to 8 atoms, from stretched and bent ones. NMe2⁺ also started with a hydrogen moved on to the radical's N, O or S. An ion is given in the lowest form that any start reached, even if its bonds changed. Other isomers weren't searched for, and may lie lower.", "energies": "Differences of single points on those structures, with all electrons and scalar relativity (X2C), in x2c-TZVPPall with diffuse s, p and d functions (on H, x2c-TZVPall with a diffuse s). Each electronic state is the lowest found in ωB97X-D3(BJ), and the other methods start from it. Open shells are unrestricted, and so is a singlet where that was found to lower it. The main method is ωB97M-V, whose VV10 term is added after convergence, and B2GP-PLYP is a double hybrid. Each species has the spin that is lowest in ωB97M-V, unless all three other functionals put another lower. PBE0, and r²SCAN more so, tend to spread a hole or an extra electron too widely, which makes such ions too stable. An anion counts only if it holds its electron, in ωB97M-V and at its own structure, since the energy of one that doesn't depends on the basis.", "shared_terms": "Every method's value includes the same spin–orbit shift, from two-component X2C with Boettger's screening, in a split-valence basis, with 30% exact and 70% non-collinear Slater exchange, whose spin part is scaled where a transition metal's spin would otherwise change. In tests that scaling itself lowered a state by up to 0.14 eV (2% of an ionisation energy), and which states had it isn't recorded. The shift can also miss much of a degenerate level's lowering, which matters most in small radicals of heavy metals. Adiabatic values and thresholds are for 0 K, with the same unscaled zero-point energies. Vertical ones have none. An affinity is positive where the anion lies below the neutral.", "neutrals_whose_search_was_refined_in_PBE0-D3(BJ)_in_dft": ["Si(NMe2)(OMe)3", "Si(OMe)3", "NMe2", "Si(NMe2)(OMe)2", "OCH3"]}, "checks_against_measurements": ["On 58 measured vertical ionisation energies of main-group molecules (all closed-shell, and mostly halides, hydrides and organics), ωB97M-V is off by a mean of 0.14 eV (1.3%), which passes the limit of 3% that was set beforehand, as do its trends. It had no case like this one, so this counts as unchecked.", "On 34 measured adiabatic ionisation energies of main-group molecules (mostly small hydrides, halides and alkyls, and none of Ga, In, Sn or Zn), ωB97M-V is off by a mean of 0.16 eV (1.6%), which passes the limit of 3% that was set beforehand, as do its trends. It had no case like this one, so this counts as unchecked.", "On 16 measured thresholds of dissociative ionisation (of halomethanes, three hydrides and three carbonyls), ωB97M-V is off by a mean of 0.25 eV (2.1%), which passes the limit of 3% that was set beforehand, as do its trends. It had no case like this one, so this counts as unchecked.", "Vertical affinities and the other thresholds have no check of their own."], "check_of_the_search": "120 of these molecules, of up to 25 atoms, were drawn at random and calculated again from other starts, with twice the search. Of 63 main-group ones, 59 kept their ionisation energies and adiabatic affinity within 0.05 eV (about 0.5% of an ionisation energy), and in 1 a value changed by over 0.2 eV or only one search found the ion. Of 57 with a transition metal, 54 kept their ionisation energies and adiabatic affinity within 0.05 eV (about 0.5% of an ionisation energy), and in none a value changed by over 0.2 eV or only one search found the ion.", "check_in_a_second_code": "Psi4 1.11 repeated ωB97M-V's single points for 56 small molecules drawn at random, from its own first guess and with no search for the electronic state. Of 99 adiabatic ionisation energies and affinities, 88 agree within 0.02 eV (about 0.2% of an ionisation energy, or 1% of an affinity), and 9 differ by over 0.1 eV. In 8 of those Psi4's total energies are the higher, as they would be if it stopped in a higher state. The median difference is 0.3 meV. ", "ionisation": {"vertical_ionisation_energy": {"eV": {"ωB97M-V": 8.43, "PBE0-D3(BJ)": 8.22, "r²SCAN-D4": 8.04, "B2GP-PLYP-D3(BJ)": 8.41}, "agreement": "They agree on its sign, and span 0.39 eV (5% of ωB97M-V's).", "of_which_eV": {"spin–orbit": 0.0}}, "adiabatic_ionisation_energy": {"eV": {"ωB97M-V": 7.69, "PBE0-D3(BJ)": 7.53, "r²SCAN-D4": 7.4, "B2GP-PLYP-D3(BJ)": 7.64}, "agreement": "They agree on its sign, and span 0.29 eV (4% of ωB97M-V's).", "of_which_eV": {"zero-point": -0.04, "spin–orbit": 0.0}}, "the_ion's_relaxation_from_the_neutral's_structure_in_ωB97M-V_eV": -0.69, "the_orbital_that_is_emptied_in_ωB97M-V": {"percent_on": {"N 2p": 68, "H 1s": 18, "O 2p": 6}, "rms_radius_Å": 1.6, "without_that_electron_it_is_a": "doublet"}}, "attachment": {"notes": ["At the neutral's structure, Si(NMe2)(OMe)3⁻ isn't bound in these calculations, so no vertical affinity is given.", "No form of Si(NMe2)(OMe)3⁻ was found that holds its electron and lies less than 1 eV above Si(NMe2)(OMe)3, in ωB97X-D3(BJ) and without zero-point energy."]}, "breaking": {"a_threshold_is": "The least energy that an electron has to bring, for two parts at rest in their lowest forms. An ion can appear later than that, since no barrier or rate of breaking is calculated, and attachment happens only at the molecule's resonances, which aren't calculated either. A negative threshold means that the step gives out energy. To break a bond into neutrals or an ion pair, an electron usually has to excite the molecule first, which can take several eV more than the energy given. Only the breaks that are listed were calculated, and another, such as one within a ligand or the loss of H2 or HX, may need less.", "breaks": [{"parts": [{"species": "Si(OMe)3", "name": "trimethoxosilicon", "spins": {"Si(OMe)3": "doublet", "Si(OMe)3⁺": "singlet", "Si(OMe)3⁻": "singlet"}, "in_ωB97M-V_eV": {"adiabatic ionisation energy": 5.95, "adiabatic electron affinity": 1.53}}, {"species": "NMe2", "name": "dimethylaminyl radical", "spins": {"NMe2": "doublet", "NMe2⁺": "singlet", "NMe2⁻": "singlet"}, "in_ωB97M-V_eV": {"adiabatic ionisation energy, to NMe2⁺ (rearranged)": 5.76, "adiabatic electron affinity": 0.47}, "notes": ["NMe2⁺ has 1 stretched or broken C–H bond (1.97 Å) and 1 new N–H contact at a bonding distance (1.02 Å).", "In the search's def2-SVP, the lowest form with the neutral's bonds is a triplet 3.2 eV higher, which may not be a minimum."]}], "thresholds": [{"bond dissociation energy at 0 K": "Si(NMe2)(OMe)3 → Si(OMe)3 + NMe2", "eV": {"ωB97M-V": 4.46, "PBE0-D3(BJ)": 4.15, "r²SCAN-D4": 3.99, "B2GP-PLYP-D3(BJ)": 4.36}, "agreement": "They agree on its sign, and span 0.47 eV (11% of ωB97M-V's).", "of_which_eV": {"zero-point": -0.19, "spin–orbit": 0.0}}, {"dissociative ionisation": "e⁻ + Si(NMe2)(OMe)3 → Si(OMe)3⁺ + NMe2 + 2 e⁻", "eV": {"ωB97M-V": 10.41, "PBE0-D3(BJ)": 10.32, "r²SCAN-D4": 10.21, "B2GP-PLYP-D3(BJ)": 10.34}, "agreement": "They agree on its sign, and span 0.20 eV (2% of ωB97M-V's).", "of_which_eV": {"zero-point": -0.13, "spin–orbit": 0.0}, "dissociation_energy_of_Si(NMe2)(OMe)3⁺_into_these_in_ωB97M-V_eV": 2.72}, {"dissociative ionisation": "e⁻ + Si(NMe2)(OMe)3 → Si(OMe)3 + NMe2⁺ (rearranged) + 2 e⁻", "eV": {"ωB97M-V": 10.21, "PBE0-D3(BJ)": 10.04, "r²SCAN-D4": 9.99, "B2GP-PLYP-D3(BJ)": 10.09}, "agreement": "They agree on its sign, and span 0.22 eV (2% of ωB97M-V's).", "of_which_eV": {"zero-point": -0.04, "spin–orbit": 0.0}, "dissociation_energy_of_Si(NMe2)(OMe)3⁺_into_these_in_ωB97M-V_eV": 2.52}, {"dissociative attachment": "e⁻ + Si(NMe2)(OMe)3 → Si(OMe)3⁻ + NMe2", "eV": {"ωB97M-V": 2.92, "PBE0-D3(BJ)": 2.85, "r²SCAN-D4": 2.77, "B2GP-PLYP-D3(BJ)": 3.06}, "agreement": "They agree on its sign, and span 0.29 eV (10% of ωB97M-V's).", "of_which_eV": {"zero-point": -0.26, "spin–orbit": 0.0}}, {"dissociative attachment": "e⁻ + Si(NMe2)(OMe)3 → Si(OMe)3 + NMe2⁻", "eV": {"ωB97M-V": 3.99, "PBE0-D3(BJ)": 3.76, "r²SCAN-D4": 3.59, "B2GP-PLYP-D3(BJ)": 3.9}, "agreement": "They agree on its sign, and span 0.40 eV (10% of ωB97M-V's).", "of_which_eV": {"zero-point": -0.27, "spin–orbit": 0.0}}, {"ion pair": "e⁻ + Si(NMe2)(OMe)3 → Si(OMe)3⁻ + NMe2⁺ (rearranged) + e⁻", "eV": {"ωB97M-V": 8.68, "PBE0-D3(BJ)": 8.74, "r²SCAN-D4": 8.76, "B2GP-PLYP-D3(BJ)": 8.79}, "agreement": "They agree on its sign, and span 0.11 eV (1% of ωB97M-V's).", "of_which_eV": {"zero-point": -0.11, "spin–orbit": 0.0}}]}, {"parts": [{"species": "Si(NMe2)(OMe)2", "name": "(dimethylamido)dimethoxosilicon", "spins": {"Si(NMe2)(OMe)2": "doublet", "Si(NMe2)(OMe)2⁺": "singlet", "Si(NMe2)(OMe)2⁻": "singlet"}, "in_ωB97M-V_eV": {"adiabatic ionisation energy": 5.51, "adiabatic electron affinity": 1.38}}, {"species": "OCH3", "name": "methoxy radical", "spins": {"OCH3": "doublet", "OCH3⁺": "singlet", "OCH3⁻": "singlet"}, "in_ωB97M-V_eV": {"adiabatic ionisation energy, to OCH3⁺ (rearranged)": 7.17, "adiabatic electron affinity": 1.46}, "notes": ["OCH3⁺ has 1 stretched or broken C–H bond (1.89 Å) and 1 new O–H contact at a bonding distance (0.98 Å).", "In the search's def2-SVP, the lowest form with the neutral's bonds is a triplet 3.5 eV higher, which may not be a minimum."]}], "thresholds": [{"bond dissociation energy at 0 K": "Si(NMe2)(OMe)3 → Si(NMe2)(OMe)2 + OCH3", "eV": {"ωB97M-V": 5.29, "PBE0-D3(BJ)": 4.95, "r²SCAN-D4": 4.88, "B2GP-PLYP-D3(BJ)": 5.24}, "agreement": "They agree on its sign, and span 0.41 eV (8% of ωB97M-V's).", "of_which_eV": {"zero-point": -0.2, "spin–orbit": 0.0}}, {"dissociative ionisation": "e⁻ + Si(NMe2)(OMe)3 → Si(NMe2)(OMe)2⁺ + OCH3 + 2 e⁻", "eV": {"ωB97M-V": 10.8, "PBE0-D3(BJ)": 10.66, "r²SCAN-D4": 10.65, "B2GP-PLYP-D3(BJ)": 10.77}, "agreement": "They agree on its sign, and span 0.15 eV (1% of ωB97M-V's).", "of_which_eV": {"zero-point": -0.13, "spin–orbit": 0.0}, "dissociation_energy_of_Si(NMe2)(OMe)3⁺_into_these_in_ωB97M-V_eV": 3.11}, {"dissociative ionisation": "e⁻ + Si(NMe2)(OMe)3 → Si(NMe2)(OMe)2 + OCH3⁺ (rearranged) + 2 e⁻", "eV": {"ωB97M-V": 12.46, "PBE0-D3(BJ)": 12.31, "r²SCAN-D4": 12.32, "B2GP-PLYP-D3(BJ)": 12.42}, "agreement": "They agree on its sign, and span 0.15 eV (1% of ωB97M-V's).", "of_which_eV": {"zero-point": -0.09, "spin–orbit": 0.0}, "dissociation_energy_of_Si(NMe2)(OMe)3⁺_into_these_in_ωB97M-V_eV": 4.77}, {"dissociative attachment": "e⁻ + Si(NMe2)(OMe)3 → Si(NMe2)(OMe)2⁻ + OCH3", "eV": {"ωB97M-V": 3.9, "PBE0-D3(BJ)": 3.78, "r²SCAN-D4": 3.78, "B2GP-PLYP-D3(BJ)": 4.08}, "agreement": "They agree on its sign, and span 0.30 eV (8% of ωB97M-V's).", "of_which_eV": {"zero-point": -0.29, "spin–orbit": 0.0}}, {"dissociative attachment": "e⁻ + Si(NMe2)(OMe)3 → Si(NMe2)(OMe)2 + OCH3⁻", "eV": {"ωB97M-V": 3.83, "PBE0-D3(BJ)": 3.57, "r²SCAN-D4": 3.49, "B2GP-PLYP-D3(BJ)": 3.74}, "agreement": "They agree on its sign, and span 0.34 eV (9% of ωB97M-V's).", "of_which_eV": {"zero-point": -0.23, "spin–orbit": 0.0}}, {"ion pair": "e⁻ + Si(NMe2)(OMe)3 → Si(NMe2)(OMe)2⁺ + OCH3⁻ + e⁻", "eV": {"ωB97M-V": 9.34, "PBE0-D3(BJ)": 9.28, "r²SCAN-D4": 9.26, "B2GP-PLYP-D3(BJ)": 9.27}, "agreement": "They agree on its sign, and span 0.08 eV (1% of ωB97M-V's).", "of_which_eV": {"zero-point": -0.16, "spin–orbit": 0.0}}]}], "notes": ["In ωB97M-V the lowest dissociative ionisation here is e⁻ + Si(NMe2)(OMe)3 → Si(OMe)3 + NMe2⁺ (rearranged) + 2 e⁻, at 10.21 eV. It's the lowest in the other methods too.", "Of the thresholds given, the lowest whose ion keeps its own bonds is e⁻ + Si(NMe2)(OMe)3 → Si(OMe)3⁺ + NMe2 + 2 e⁻, at 10.41 eV.", "In ωB97M-V the lowest dissociative attachment here is e⁻ + Si(NMe2)(OMe)3 → Si(OMe)3⁻ + NMe2, at 2.92 eV. It's the lowest in the other methods too."]}, "structures": [{"species": "Si(NMe2)(OMe)3", "spin": "singlet", "in_ωB97X-D3(BJ)": {"parts": [{"part": "Si", "count": 1, "Hirshfeld_charge_e": 0.53}, {"part": "NMe2", "count": 1, "distances_Å": {"Si–N": 1.699}, "Hirshfeld_charge_e": -0.09}, {"part": "OMe", "count": 2, "distances_Å": {"Si–O": 1.631}, "Hirshfeld_charge_e": -0.14}, {"part": "OMe", "count": 1, "distances_Å": {"Si–O": 1.641}, "Hirshfeld_charge_e": -0.15}], "angles_degrees": {"N–Si–O": [107, 109, 116], "O–Si–O": [105, 106, 113]}, "zero_point_energy_eV": 5.799, "atoms_Å": "Si 0.000 0.000 0.000; C -0.251 2.583 -0.950; N -0.887 1.342 -0.549; C -2.277 1.238 -0.948; H -0.252 2.709 -2.050; H -0.777 3.451 -0.512; H 0.790 2.607 -0.599; H -2.885 2.036 -0.482; H -2.696 0.269 -0.642; H -2.398 1.329 -2.046; C 2.353 -0.221 1.249; O 1.245 0.584 0.878; H 3.052 0.401 1.828; H 2.036 -1.072 1.876; H 2.873 -0.616 0.361; C -0.144 -1.653 -2.088; O 0.660 -0.959 -1.153; H -0.782 -0.959 -2.664; H 0.515 -2.182 -2.793; H -0.792 -2.392 -1.586; C -1.641 -0.528 2.034; O -0.997 -0.984 0.856; H -2.244 -1.354 2.443; H -0.907 -0.215 2.795; H -2.307 0.327 1.826"}}, {"species": "Si(NMe2)(OMe)3⁺", "spin": "doublet", "⟨S²⟩_in_ωB97M-V": 0.75, "starts_relaxed": {"by the learned potential": 36, "by DFT": 2}, "in_ωB97X-D3(BJ)": {"parts": [{"part": "Si", "count": 1, "Hirshfeld_charge_e": 0.6, "Hirshfeld_spin": 0.03}, {"part": "NMe2", "count": 1, "distances_Å": {"Si–N": 1.838}, "Hirshfeld_charge_e": 0.55, "Hirshfeld_spin": 0.93}, {"part": "OMe", "count": 3, "distances_Å": {"Si–O": 1.596}, "Hirshfeld_charge_e": -0.05, "Hirshfeld_spin": 0.02}], "angles_degrees": {"N–Si–O": [100, 103, 105], "O–Si–O": [112, 116, 118]}, "zero_point_energy_eV": 5.757, "atoms_Å": "Si 0.000 0.000 0.000; C 1.357 -0.054 2.539; N 0.281 -0.560 1.728; C -0.521 -1.638 2.250; H 1.373 1.044 2.479; H 2.309 -0.404 2.095; H 1.279 -0.408 3.575; H -1.281 -1.948 1.523; H 0.139 -2.485 2.508; H -1.007 -1.304 3.185; C -0.120 -2.100 -1.777; O 0.554 -1.222 -0.864; H -0.007 -3.133 -1.419; H -1.188 -1.845 -1.851; H 0.352 -2.007 -2.764; C -2.386 1.345 0.039; O -1.586 0.169 -0.142; H -1.758 2.245 0.114; H -2.985 1.237 0.955; H -3.061 1.439 -0.823; C 1.448 1.993 -1.161; O 0.896 1.326 -0.015; H 2.249 2.656 -0.808; H 1.864 1.262 -1.870; H 0.672 2.594 -1.658"}}], "run_times": ["ωB97X-D3(BJ) relaxations of a neutral species, with its vibrations, and its single points in four functionals and with spin–orbit coupling, and its ions at that structure, its Hartree–Fock orbitals and its dipole in small fields, in PySCF, 3 runs (16 to 25 atoms): 677 to 1,896 s each on 8 vCPUs (AMD EPYC, Intel Xeon).", "search over the ions' shapes, conformers and spins, with the learned potential OrbMol-v2, 5 runs (5 to 25 atoms): 34 to 233 s each on 4 vCPUs (AMD EPYC).", "ωB97X-D3(BJ) relaxations of a cation, with its vibrations, and its single points in four functionals and with spin–orbit coupling, in PySCF, 3 runs (16 to 25 atoms): 380 to 2,417 s each on 8 vCPUs (AMD EPYC, Intel Xeon).", "ωB97X-D3(BJ) relaxations of an anion, in PySCF (25 atoms): 1,126 s on 8 vCPUs (Intel Xeon).", "ωB97X-D3(BJ) relaxations of an anion, with its vibrations, and its single points in four functionals and with spin–orbit coupling, in PySCF, 2 runs (16 to 20 atoms): 639 to 846 s each on 8 vCPUs (AMD EPYC).", "ωB97X-D3(BJ) relaxations of a neutral species, with its vibrations, and its single points in four functionals and with spin–orbit coupling, and its ions at that structure, its Hartree–Fock orbitals and its dipole in small fields, in PySCF, 2 runs (5 to 9 atoms): 64 to 333 s each on 4 vCPUs (AMD EPYC).", "ωB97X-D3(BJ) relaxations of a cation, with its vibrations, and its single points in four functionals and with spin–orbit coupling, in PySCF, 2 runs (5 to 9 atoms): 71 to 185 s each on 4 vCPUs (AMD EPYC, Intel Xeon).", "ωB97X-D3(BJ) relaxations of an anion, with its vibrations, and its single points in four functionals and with spin–orbit coupling, in PySCF, 2 runs (5 to 9 atoms): 70 to 236 s each on 4 vCPUs (AMD EPYC)."]}